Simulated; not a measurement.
{"formula": "PdAu3", "space_group": "Pm-3m", "property": "relaxed structure and ground state", "method": {"name": "revPBE", "program": "dft", "in_general": "The crystal is relaxed with density functional theory in a plane-wave PAW code, using revPBE, a GGA functional, with spin. DFT starts from a learned potential's guess (PET-MAD or PET-OMat) where that lies near the starting structure, and from the starting structure too where the guess goes far. A few collinear magnetic orders are tried wherever a moment survives, and the relaxation keeps the starting symmetry unless such an order lowers it. All this is at 0 K, for perfectly ordered crystals, without zero-point energy, spin–orbit coupling, a Hubbard U or long-range dispersion forces.", "caveats": ["It usually exists as a random alloy. This is an ordered model of it, of the Cu₃Au type."]}, "values": {"volume_Å3_per_atom": 17.59, "density_g_per_cm3": 16.45, "formation_energy_eV_per_atom": -0.074, "band_gap_eV": 0.0, "magnetic_order": "none"}, "structure": {"cell": {"a": 4.129}, "sites": [["Pd", "1a", 0, 0, 0], ["Au", "3c", 0, 0.5, 0.5]], "relaxed_in": "revPBE", "starting_structure": "a calculated one from the Materials Project", "before_relaxation": {"space_group": "Pm-3m", "cell": {"a": 4.071}, "sites": [["Pd", "1a", 0, 0, 0], ["Au", "3c", 0, 0.5, 0.5]]}}, "notes_on_the_results": {"notes": ["Relaxed PdAu₃: space group Pm-3m, 4 atoms in the primitive cell, 17.59 Å³ per atom, 16.45 g/cm³", "Neighbours: Pd has 12 Au at 2.92 Å [cuboctahedron]. Au has 4 Pd at 2.92 Å and 8 Au at 2.92 Å [cuboctahedron].", "Formation energy: −0.074 eV per atom, from fcc Pd (space group Fm-3m, ferromagnetic in revPBE, unlike the real metal) and fcc Au (space group Fm-3m).", "Magnetism: no moments. No lower state came from starting with parallel spins.", "Band gap (revPBE): none, so it is a metal. The density of states at the Fermi level, averaged over about 0.1 eV, is 0.39 per eV per atom."]}, "run_times": {"this_calculation": ["The learned potential PET-MAD, first guess at the structure, which DFT may not use (4 atoms): 17 s on 4 vCPUs (AMD EPYC).", "revPBE single point, 4 runs (4 atoms): from 3 s (128 k-points, spin-polarised) to 3 s (500 k-points, spin-polarised, light settings) on 4 vCPUs (AMD EPYC), summing to 12 s.", "revPBE relaxation, 2 runs (4 atoms): 4 s (9×9×9 k-mesh, 5 steps) and 7 s (3,456 k-points, 4 steps) on 4 vCPUs (AMD EPYC).", "revPBE single point with band energies (4 atoms, 686 k-points, bands at 118 k-points): 6 s on 4 vCPUs (AMD EPYC).", "Together these used 3.1 vCPU-minutes."]}}